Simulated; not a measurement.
{"formula": "MgRuSi", "space_group": "Pnma", "property": "Mössbauer parameters", "of": {"nucleus": "99Ru"}, "method": {"name": "r²SCAN", "program": "dft", "known_error": "In our tests its isomer shifts missed 11 measured ones by 0.06 mm/s on average, of a range of 1.9."}, "notes": ["The parameters are for atoms at rest. Velocities are for the γ ray of 89.4 keV. The coupling is eQVzz, for the excited level's tabulated quadrupole moment Q of +231 mb (Stone, IAEA, INDC(NDS)-0833, 2021).", "The isomer shift is against Ru metal, from the density at the nucleus by a straight line that is fitted to the measured shifts of 11 sites. Four of those are complex ions, which we calculated in salts of our own choice. We haven't compared this nucleus's calculated couplings with measured ones."], "structure": {"cell": {"a": 6.685, "b": 3.978, "c": 6.909}, "sites": [["Mg", "4c", 0.0092, 0.25, 0.1681], ["Ru", "4c", 0.1551, 0.25, 0.5557], ["Si", "4c", 0.3003, 0.25, 0.8745]], "relaxed_in": "r²SCAN", "starting_structure": "a calculated one from the Open Quantum Materials Database"}, "values": {"sites": {"Ru": {"isomer_shift_mm_per_s": -0.22, "quadrupole_coupling_mm_per_s": -0.59, "Vzz_1e21_V_per_m2": -7.61, "asymmetry": 0.08, "Vzz_axis": "at 89° to its shortest bond (to Si)"}}}, "ground_state": {"method": "r²SCAN", "program": "dft", "energy_above_hull_meV_per_atom": 0, "magnetic_order": "none"}, "notes_on_the_results": {"notes": ["By Löwdin's projections, Ru's d orbitals hold 7.79 electrons, and dxy + dx²−y² − (dxz + dyz)/2 − dz² is −0.05, with z along the axis of Vzz. These counts move charge from anions to cations, so they compare only between sites with like neighbours, and to about 0.03 electron. A positive imbalance makes Vzz more positive, but uneven p orbitals, which aren't counted, often outweigh it."]}, "run_times": {"this_property": ["r²SCAN single point with electric field gradients (12 atoms, 1,008 k-points): 13 s on 16 vCPUs (AMD EPYC).", "r²SCAN single point with electric field gradients (12 atoms, 450 k-points): 24 s on 4 vCPUs (AMD EPYC).", "r²SCAN single point (12 atoms, 450 k-points): 42 s on 4 vCPUs (AMD EPYC).", "Together these used 7.9 vCPU-minutes."]}}